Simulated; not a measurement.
{"formula": "K3Mn2Cl7", "space_group": "I4/mmm", "property": "band gap", "method": {"name": "HSE06, without phonons or spin–orbit coupling", "program": "dft", "known_error": "We have no test on such salts of divalent manganese, and in our tests on ten ionic halides without moments, to which it gave 4 to 6 eV, HSE06 was 1.1 to 2.6 eV narrower than the measured band gap."}, "notes": ["Whether the gap is direct is judged in the zone of the magnetic cell, which is twice as large as the crystal's primitive cell and folds its bands.", "Excitations within a partly filled d shell can absorb light far below this gap.", "The remaining notes are on the crystal's structure and ground state.", "r²SCAN+U+rVV10 can choose the wrong magnetic order, or give one to a crystal that really has none."], "values": {"band_gap_eV": 5.46, "gap_type": "indirect", "least_direct_gap_eV": 5.61, "sizes_of_the_largest_moments_within_atomic_spheres_μB": {"Mn": 4.43}}, "structure": {"cell": {"a": 4.997, "c": 25.327}, "sites": [["K", "2a", 0, 0, 0], ["K", "4e", 0, 0, 0.1807], ["Mn", "4e", 0, 0, 0.399], ["Cl", "2b", 0, 0, 0.5], ["Cl", "4e", 0, 0, 0.3014], ["Cl", "8g", 0, 0.5, 0.0964]], "relaxed_in": "r²SCAN+U+rVV10 (U = 1.7 eV on Mn)", "starting_structure": "a calculated one from the Materials Project"}, "ground_state": {"method": "r²SCAN+U+rVV10", "program": "dft", "energy_above_hull_meV_per_atom": 19, "band_gap_eV": 4.7, "magnetic_order": "antiferromagnetic"}, "run_times": {"this_property": ["HSE06 single point with band energies (24 atoms, 15 k-points, bands at 8 k-points, spin-polarised): 98 s on 16 vCPUs (AMD EPYC)."]}}